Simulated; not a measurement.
{"formula": "Hf2Co3Ir", "space_group": "R-3m", "property": "magnetic ground state among collinear orders", "method": {"name": "r²SCAN", "program": "dft", "known_error": "On metals of V to Ni other than oxides and halides in our tests, it told rightly whether a magnet has a net moment or is an antiferromagnet in 82 of 96, made strong magnets' net moments 14% too large on average, and gave moments to 13 of 22 that have no magnetic order. Its competing phases and elements may have used any of our builds. Put on one zero, their energies agreed within 0.13 meV per atom in nine of ten, but about one magnetic run in fifty ended in another state."}, "notes": ["The moments are spins alone, and a site's is that within a sphere whose radius is about 0.4 of its atom's shortest bond.", "The values with spin–orbit coupling rest on a further run, with no atom moved and the spins started along c. All the others leave it out.", "Moments that are too large can reverse the polarisation's sign, as they do in iron.", "r²SCAN puts the magnetic metals Cr, Fe and Co too low in energy beside many of their compounds, so one that has been made can seem unstable, most of all where that element is among its competing phases.", "In our tests r²SCAN made most magnetic metals' net moments too large, a few by over half. A weak moment can be several times too large, and even a large one may not be real."], "caution": "Some of these results are doubtful; see the notes after them.", "values": {"magnetic_order": "ferromagnetic", "kind_of_order_is_decided_in_this_method": true, "net_moment_μB_per_formula_unit": 4.06, "magnetisation_T": 0.54, "site_moments_μB": {"Hf": -0.17, "Co": 1.65}, "spin_polarisation_at_fermi_level_percent": -37, "with_spin_orbit": {"sizes_of_spin_moments_μB": {"Hf": 0.17, "Co": 1.64}, "net_spin_moment_μB_per_formula_unit": 4.03}, "without_it_on_the_same_k_points": {"sizes_of_spin_moments_μB": {"Hf": 0.17, "Co": 1.64}, "net_spin_moment_μB_per_formula_unit": 3.99}, "list_of_orders": [{"order": "parallel spins", "energy_meV_per_magnetic_atom": 0}, {"order": "spins opposed in none of the Co–Co pairs at 2.40 Å and half at 4.62 Å", "energy_meV_per_magnetic_atom": 23}, {"order": "spins opposed in none of the Co–Co pairs at 2.40 Å and all at 4.62 Å", "energy_meV_per_magnetic_atom": 46}, {"order": "spins opposed in 1/3 of the Co–Co pairs at 2.40 Å and 1/3 at 4.62 Å", "energy_meV_per_magnetic_atom": 92}]}, "structure": {"cell": {"a": 4.791, "c": 13.214}, "sites": [["Hf", "6c", 0, 0, 0.386], ["Co", "9d", 0.5, 0, 0.5], ["Ir", "3a", 0, 0, 0]], "relaxed_in": "r²SCAN", "starting_structure": "a calculated one from the Alexandria database"}, "ground_state": {"method": "r²SCAN", "program": "dft", "energy_above_hull_meV_per_atom": 36}, "notes_on_the_results": {"notes": ["By their coarse meshes of k-points, the list's energies can be several meV off.", "The polarisation is averaged over about 0.1 eV, and is negative since it favours the minority spin.", "This is the lowest state found from ten collinear starts. The list's distances and energies, per Co, are from rougher runs with fewer k-points, on the structure relaxed from parallel spins. With the two compared states relaxed and with the full k-points, the best other state of short period (spins opposed in none of the pairs at 2.40 Å and all at 4.62 Å) lies 45 meV per Co higher. An order that turns over less often, as with two layers up and two down, or unevenly, as with one spin in four, lies closer to parallel spins, at +22 meV per Co with the full k-points, but isn't counted as the best other state. The list leaves out further states, from +114 up."]}}